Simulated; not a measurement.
{"formula": "KNF6", "space_group": "R-3m", "property": "lattice thermal conductivity", "of": {"temperature_K": 300}, "method": {"name": "harmonic phonons by finite displacements in r²SCAN", "program": "Our DFT code for the forces and phonopy 4.13 for the interpolation, with our own scripts for the force constants and sums", "known_error": "In our tests of r²SCAN, 11 of 136 crystals with a measured structure had an imaginary mode, and in 7 crystals whose lowest mode was at 20i to 73i cm⁻¹, VASP's lay within 9 cm⁻¹ of it."}, "notes": ["Wavevectors q are in the reciprocal axes of the conventional cell.", "The remaining notes are on the crystal's structure and ground state.", "The gap of a halide in r²SCAN is typically 25 to 35% too narrow, by our tests."], "caution": "Some of these results are doubtful; see the notes after them.", "values": {"conductivity_W_per_m_K": null}, "structure": {"cell": {"a": 5.112, "c": 13.491}, "sites": [["K", "3a", 0, 0, 0], ["N", "3b", 0, 0, 0.5], ["F", "18h", 0.1442, 0.8558, 0.4333]], "relaxed_in": "r²SCAN", "starting_structure": "a calculated one, made by putting other elements into a structure from the Materials Project or the Crystallography Open Database and relaxing it with the learned potential PET-OMat"}, "ground_state": {"method": "r²SCAN", "program": "our DFT code", "energy_above_hull_meV_per_atom": 251, "magnetic_order": "none"}, "notes_on_the_results": {"notes": ["No conductivity was calculated, since the Boltzmann equation needs every phonon to be real.", "There are imaginary modes at 2 of the 4 wavevectors that were calculated. The lowest calculated mode is 46i cm⁻¹ at q = (0, 0, 3/2). It has 90% of its kinetic energy on F. F moves furthest. So the crystal would distort at 0 K, unless zero-point motion prevents it. Heat can make such a structure stable, which harmonic phonons can't show."]}, "run_times": {"this_property": ["Our DFT code, r²SCAN single point, 9 runs (8 atoms, 6×6×6 k-mesh): 12 to 24 s each on 4 vCPUs (Intel Xeon), summing to 3.4 min.", "Our DFT code, r²SCAN single point, 19 runs (16 atoms, 108 k-points): 8 to 25 s each on 16 vCPUs (Intel Xeon), summing to 4.4 min.", "Our DFT code, r²SCAN DFPT permittivity and Born charges with their ground state (8 atoms, 162 k-points, further k-points of its own for the field's response): 10 s on 16 vCPUs (Intel Xeon).", "phonopy, phonon spectrum and thermal properties from given force constants (8 atoms): 3 s on 4 vCPUs (Intel Xeon).", "phonopy, phonon density of states from given force constants (8 atoms): 2 s on 4 vCPUs (Intel Xeon).", "Together these used 87 vCPU-minutes."]}}